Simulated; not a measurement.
{"formula": "VSbSe", "space_group": "C2/m", "property": "altermagnetism and spin splitting", "method": {"name": "r²SCAN+rVV10", "program": "dft", "known_error": "Its classing of a given order agreed with a second analysis for all 137 antiferromagnets in our tests, so it is as sure as the calculated order and structure."}, "notes": ["The values leave out spin–orbit coupling.", "The remaining notes are on the crystal's structure and ground state.", "r²SCAN+rVV10 can give a metal moments that are too large, or that the real one lacks, and can choose the wrong order."], "values": {"is_altermagnet": false, "largest_spin_moment_within_a_sphere_μB": 1.48}, "structure": {"cell": {"a": 14.405, "b": 3.371, "c": 6.92, "beta": 122.98}, "sites": [["V", "4i", 0.2396, 0, 0.3075], ["Sb", "4i", 0.1507, 0, 0.8289], ["Se", "4i", 0.3886, 0, 0.7124]], "relaxed_in": "r²SCAN+rVV10", "starting_structure": "a calculated one from the Alexandria database"}, "ground_state": {"method": "r²SCAN+rVV10", "program": "dft", "energy_above_hull_meV_per_atom": 211, "magnetic_order": "antiferromagnetic"}, "notes_on_the_results": {"notes": ["In the calculated order, spins are parallel out to 3.37 Å, and opposed in all of the V–V pairs at 4.74 Å and in none at 5.65 Å. The real crystal's pattern can be another.", "It isn't an altermagnet, since a translation takes one spin's atoms to the other's, which makes the two spins' bands the same at every k-point. None of the orders that were searched is one."]}}